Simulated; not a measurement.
{"material": "amorphous Bi₅₀Si₅₀ oxide", "family": "optical oxide films and glasses", "design": {"base": "Bi", "second": "Si", "second_percent": 50, "third": null, "third_percent": 0, "fourth": null, "fourth_percent": 0}, "nominal_atomic_percent": {"Bi": 18.18, "O": 63.64, "Si": 18.18}, "method": "One cell of this glass, which learned potentials quenched from the melt and DFT then relaxed. One cell's values scatter about the glass's. Springs kept the hot anions from pairing. So fast a quench leaves more disorder than a real glass has, and the composition may really crystallise or unmix. VASP then calculated the cells in r²SCAN+rVV10 at one k-point, without spin. A cell counts as relaxed if no force is over 0.15 eV/Å. A learned potential proposes how the ions follow a strain or a field, and directions in which it slides are pinned. That can leave one cell's modulus a fifth too high. The moduli are Voigt's averages, an upper bound. Neighbours are counted within 1.32 times the cation's usual distance to its three nearest anions, and their means are over the cations. The mean bond length averages each kind of bond's median. The formation energy is from the elements' crystals and molecules, whose runs had their own cutoff and k-meshes, with no correction. The electrons' responses are plain r²SCAN's. ε∞ and the Born charges are from our DFT code, by perturbation theory on a 3×3×3 mesh, and the ions' part of κ from its r²SCAN+rVV10 forces at one k-point. For the charges and the ions' part, our DFT code first relaxed each cell's atoms and volume again, in r²SCAN+rVV10. ε∞, the other values and any relaxed structure shown are of the cells as VASP had relaxed them. The spectrum is VASP's, of independent electrons on a 2×2×2 mesh, with the empty bands raised by HSE06's shift. Tauc's line is fitted where α is 30,000 to 200,000 per cm, and no gap is given where it ends well below the cells' lowest transitions. The index is at 633 nm, from our DFT code's ε∞, with that spectrum's dispersion.", "check_against_measurements": {"summary": "Against measurements on dense films and bulk glasses of oxides and oxynitrides, this method's mean error, and its root-mean-square error in a change, were: density 1% low and 5% (45 cases); Young's modulus 18% low and 21% (29 cases); index 1% high and 3% (34 cases); dielectric constant κ 3% low and 37% (76 cases); Tauc gap 13% low and 23% (31 cases, and 1 with no value). Over amorphous materials of all sorts, they were 1% high and 2% for 50 bond lengths, and 1% high and 13% for 53 coordination numbers. No formation energy or thermal conductivity was compared. Those cases had ε∞, the Born charges and the forces from VASP, so the index and κ with our DFT code's haven't been compared with measurements.", "properties": {"density": {"bar": "met", "least_change_taken_as_resolved": "12%"}, "Young's modulus": {"bar": "missed, with an error in a change of 21% (23% among films), against a bar of 11% and 64% for predicting no change", "least_change_taken_as_resolved": "26%"}, "refractive index": {"bar": "missed, with an error in a change of 4.1% among films, against a bar of 3.5% and 19% for predicting no change", "least_change_taken_as_resolved": "7%"}, "dielectric constant κ": {"bar": "missed, with an error in a change of 37% (45% among films), against a bar of 15% and 90% for predicting no change", "least_change_taken_as_resolved": "57%"}, "Tauc gap": {"bar": "missed, with an error in a change of 23%, against a bar of 9% and 39% for predicting no change", "least_change_taken_as_resolved": "26%"}, "mean bond length": {"bar": "missed, with an error in a change of 2.7% among films, against a bar of 2% and 22% for predicting no change", "least_change_taken_as_resolved": "4%"}, "mean coordination number": {"bar": "missed, with an error in a change of 13% (15% among films), against a bar of 10% and 69% for predicting no change", "least_change_taken_as_resolved": "17%"}}}, "atoms_in_the_cell": {"Bi": 18, "O": 63, "Si": 18}, "density_g_per_cm3": 5.718, "youngs_modulus_gpa": null, "mean_coordination": 4.5, "mean_bond_length_angstrom": 1.975, "formation_energy_ev_per_atom": -2.212, "static_dielectric_constant": 13.48, "refractive_index": 1.929, "tauc_gap_ev": 3.799, "bulk_modulus_gpa": null, "shear_modulus_gpa": null, "electronic_dielectric_constant": 3.567, "hse06_gap_between_levels_at_gamma_ev": 4.318, "failures": [], "structure_from_the_learned_potential": {"cubic_cell_side_angstrom": 11.687, "positions_angstrom": {"Bi": [[5.719, 0.82, 6.788], [8.478, 6.09, 8.095], [5.058, 11.104, 10.706], [9.427, 5.446, 4.203], [4.794, 6.959, 1.436], [1.812, 9.807, 6.603], [1.692, 8.762, 11.548], [9.375, 0.371, 0.255], [3.274, 1.8, 1.068], [11.427, 2.981, 6.128], [0.574, 11.173, 3.01], [10.382, 11.371, 5.876], [6.111, 4.274, 5.944], [1.368, 1.561, 9.834], [2.736, 5.814, 5.045], [5.037, 8.68, 5.063], [8.69, 9.166, 3.997], [6.903, 4.215, 0.461]], "O": [[2.969, 0.218, 2.722], [9.19, 7.741, 2.496], [11.145, 4.804, 5.182], [2.24, 1.224, 7.851], [2.195, 6.736, 11.434], [8.766, 8.067, 11.592], [4.755, 3.891, 1.582], [11.647, 3.004, 8.699], [9.076, 2.649, 4.094], [3.033, 3.762, 8.244], [3.785, 8.601, 2.254], [11.512, 1.822, 4.144], [7.529, 11.303, 1.015], [10.69, 3.386, 11.142], [7.461, 2.875, 10.512], [4.589, 2.014, 3.438], [0.825, 11.09, 5.161], [4.027, 8.475, 6.973], [4.933, 3.32, 10.062], [2.799, 8.977, 4.666], [5.563, 11.313, 2.904], [4.354, 11.564, 5.18], [10.399, 10.325, 3.908], [1.791, 3.201, 6.049], [7.223, 1.629, 2.709], [4.784, 10.254, 8.74], [0.337, 5.321, 9.999], [4.748, 6.548, 5.015], [8.158, 5.157, 6.067], [4.275, 2.345, 6.461], [3.449, 4.255, 3.908], [6.141, 4.235, 3.813], [10.161, 7.143, 7.607], [5.896, 0.907, 9.47], [9.587, 9.437, 6.275], [0.802, 4.741, 0.846], [4.634, 7.834, 11.181], [1.213, 9.18, 2.488], [5.879, 7.757, 8.886], [6.79, 2.201, 5.381], [9.605, 4.637, 8.998], [6.706, 7.823, 1.664], [2.627, 4.248, 10.773], [10.189, 10.228, 0.75], [6.351, 5.866, 10.828], [2.168, 6.793, 3.287], [3.167, 0.404, 11.025], [8.212, 0.142, 4.798], [0.423, 8.248, 6.184], [11.552, 10.6, 7.704], [11.44, 8.046, 0.006], [11.601, 0.048, 10.091], [9.994, 0.929, 2.186], [4.211, 5.825, 9.33], [9.817, 7.405, 4.98], [10.186, 9.575, 9.894], [6.547, 2.81, 7.932], [1.181, 9.405, 9.548], [0.822, 2.037, 0.811], [10.639, 3.481, 2.145], [5.42, 1.133, 0.753], [8.326, 5.692, 1.162], [6.411, 9.269, 6.772]], "Si": [[5.277, 6.827, 10.08], [4.755, 3.649, 3.185], [10.523, 8.069, 6.333], [2.82, 2.562, 7.135], [10.132, 8.936, 11.425], [8.209, 7.302, 1.266], [3.74, 4.303, 9.58], [5.294, 8.967, 7.913], [10.338, 2.204, 3.108], [10.961, 4.11, 9.671], [1.456, 5.354, 11.183], [11.616, 3.375, 0.827], [6.276, 2.502, 9.493], [6.444, 0.487, 1.836], [7.8, 1.583, 4.242], [2.436, 8.388, 3.179], [11.539, 10.303, 9.289], [4.306, 0.404, 3.664]]}}, "structure_relaxed_by_dft": {"cubic_cell_side_angstrom": 11.528, "positions_angstrom": {"Bi": [[5.754, 0.437, 6.543], [8.145, 5.791, 8.051], [5.243, 11.17, 10.328], [9.314, 5.397, 4.15], [4.542, 6.782, 1.308], [1.772, 9.668, 6.605], [1.633, 8.748, 11.46], [9.35, 0.385, 0.176], [3.236, 1.74, 1.034], [11.302, 2.926, 6.105], [0.465, 10.998, 2.959], [10.204, 11.242, 5.835], [5.916, 4.222, 5.809], [1.436, 1.557, 9.72], [2.535, 5.674, 5.101], [4.83, 8.499, 4.784], [8.453, 8.991, 4.1], [6.726, 4.213, 0.504]], "O": [[2.884, 0.045, 2.63], [8.978, 7.521, 2.577], [11.08, 4.779, 5.179], [2.233, 1.099, 7.774], [2.243, 6.722, 11.373], [8.568, 8.018, 11.527], [4.326, 3.753, 1.574], [0.126, 3.012, 8.549], [8.997, 2.563, 4.104], [3.129, 3.641, 8.139], [3.562, 8.387, 2.244], [11.439, 1.787, 4.077], [7.491, 11.106, 0.924], [10.638, 3.319, 10.975], [7.499, 2.915, 10.504], [4.475, 1.871, 3.38], [0.764, 10.911, 5.119], [3.98, 8.353, 6.824], [4.992, 3.397, 10.012], [2.585, 8.738, 4.616], [5.504, 11.073, 2.774], [4.258, 11.2, 5.054], [10.146, 10.191, 3.886], [1.847, 3.077, 6.003], [7.141, 1.598, 2.662], [4.909, 10.345, 8.282], [0.353, 5.334, 9.871], [4.573, 6.394, 4.879], [7.934, 5.15, 5.901], [4.362, 2.11, 6.479], [3.366, 4.064, 4.081], [6.009, 4.128, 3.599], [9.834, 6.999, 7.651], [6.061, 1.197, 9.001], [9.396, 9.333, 6.328], [0.836, 4.728, 0.874], [4.585, 7.886, 10.973], [1.008, 8.939, 2.407], [5.877, 7.807, 8.702], [6.737, 2.223, 5.381], [9.52, 4.429, 8.772], [6.509, 7.507, 1.73], [2.641, 4.266, 10.618], [10.177, 10.088, 0.779], [6.307, 5.902, 10.639], [1.939, 6.54, 3.268], [3.291, 0.404, 10.65], [7.909, 0.086, 4.783], [0.362, 8.098, 6.33], [11.375, 10.623, 7.654], [11.262, 7.849, 11.487], [11.485, 0.057, 10.095], [9.883, 0.924, 2.145], [4.188, 5.845, 9.136], [9.675, 7.327, 5.006], [9.99, 9.497, 9.79], [6.74, 3.636, 8.0], [1.157, 9.273, 9.387], [0.843, 2.019, 0.919], [10.477, 3.49, 2.143], [5.433, 1.144, 0.66], [8.302, 5.538, 1.057], [6.366, 9.159, 6.417]], "Si": [[5.243, 6.873, 9.882], [4.565, 3.53, 3.161], [10.291, 7.928, 6.435], [2.888, 2.408, 7.06], [9.975, 8.795, 11.304], [8.045, 7.129, 1.295], [3.77, 4.311, 9.445], [5.302, 8.902, 7.614], [10.241, 2.184, 3.081], [10.879, 4.078, 9.515], [1.469, 5.359, 11.056], [11.493, 3.367, 0.858], [6.392, 2.78, 9.314], [6.418, 0.445, 1.757], [7.668, 1.575, 4.215], [2.187, 8.133, 3.146], [11.364, 10.201, 9.205], [4.214, 0.256, 3.545]]}}, "notes_on_the_results": {"why_null": "Values of youngs_modulus_gpa, bulk_modulus_gpa and shear_modulus_gpa that aren't known to be sound are left out."}, "run_times": ["r²SCAN response to a field in our DFT code, 8 runs (99 atoms): 28 to 38 s each on one H100.", "r²SCAN+rVV10 relaxation in our DFT code, 4 runs (99 atoms): 50 to 109 s each on 8 vCPUs (AMD EPYC, Intel Xeon).", "r²SCAN+rVV10 force constants in our DFT code, along moves proposed by the learned potential PET-MAD-S 1.6, 4 runs (99 atoms): 122 to 299 s each on 8 vCPUs (AMD EPYC, Intel Xeon)."]}